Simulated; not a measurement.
{"formula": "Sr3Lu2O5Br2", "space_group": "I4/mmm", "property": "relaxed structure and formation energy", "method": {"name": "r²SCAN", "program": "dft", "known_error": "On oxides and halides in our tests, it missed measured formation enthalpies by 0.07 eV per atom and volumes by 1% on average. Its competing phases and elements may have used any of our builds. Put on one zero, their energies agreed within 0.13 meV per atom in nine of ten, but about one magnetic run in fifty ended in another state."}, "notes": ["A learned potential took the relaxation's first steps, and DFT finished it. No distortion of lower symmetry was looked for, except any that an order of spins or orbitals brings, so the crystal may be unstable against one.", "The hull is built from a list of measured and predicted phases of these elements, in the same method. Most of those were relaxed by a learned potential and then loosely by DFT, which in a few left the potential's cell as it was.", "A label such as Sr1 counts that element's sites, in the structure's order.", "Our list of phases has no other structure of this formula, so none was compared.", "The gap in r²SCAN is typically 20 to 30% too narrow, by our tests."], "structure": {"cell": {"a": 4.279, "c": 25.026}, "sites": [["Sr", "2a", 0, 0, 0], ["Sr", "4e", 0, 0, 0.1529], ["Lu", "4e", 0, 0, 0.4172], ["O", "2b", 0, 0, 0.5], ["O", "8g", 0, 0.5, 0.0941], ["Br", "4e", 0, 0, 0.2954]], "relaxed_in": "r²SCAN", "before_relaxation": {"source": "a calculated one, made by putting other elements into a structure from the Materials Project or the Crystallography Open Database and relaxing it with the learned potential PET-OMat", "space_group": "I4/mmm", "cell": {"a": 4.3, "c": 25.161}, "sites": [["Sr", "2a", 0, 0, 0], ["Sr", "4e", 0, 0, 0.1518], ["Lu", "4e", 0, 0, 0.4176], ["O", "2b", 0, 0, 0.5], ["O", "8g", 0, 0.5, 0.093], ["Br", "4e", 0, 0, 0.2963]]}}, "values": {"formation_energy_eV_per_atom": -3.184, "energy_above_hull_meV_per_atom": 55, "cohesive_energy_eV_per_atom": 5.76, "band_gap_eV": 3.8, "gap_is_direct": true, "least_direct_gap_eV": 3.8, "density_g_per_cm3": 6.18, "volume_Å3_per_atom": 19.09, "magnetic_order": "none", "dimensions_of_bonding": 3, "is_polar": false, "nearest_neighbours_Å": {"Lu–O": 2.07, "Sr–O": 2.6, "Lu–Br": 3.05}, "neighbours": {"Sr1": "12 O (4 at 3.03 and 8 at 3.18 Å) [SrO₁₂ cuboctahedron]", "Sr2": "4 O at 2.60 Å, 5 Br (4 at 3.29 and 1 at 3.57 Å) and 4 Lu at 3.50 Å", "Lu": "5 O (1 at 2.07 and 4 at 2.16 Å) and 1 Br at 3.05 Å [LuO₅Br octahedron, uneven bonds, angles 83 to 97°]", "O1": "2 Lu at 2.07 Å (180° apart) and 4 Sr at 3.03 Å", "O2": "2 Lu at 2.16 Å (165° apart) and 4 Sr (2 at 2.60 and 2 at 3.18 Å)", "Br": "1 Lu at 3.05 Å and 5 Sr (4 at 3.29 and 1 at 3.57 Å)"}, "shortest_distances_of_other_pairs_Å": {"Sr–Sr": 3.83}, "lowest_mixture_of_other_formulas": [{"formula": "SrLu2O4", "space_group": "Pnma", "share_of_atoms": 0.583, "formation_energy_eV_per_atom": -3.634, "structure_is_from": "the Materials Project"}, {"formula": "Sr4OBr6", "space_group": "P6_3mc", "share_of_atoms": 0.306, "formation_energy_eV_per_atom": -2.58, "structure_is_from": "the Materials Project"}, {"formula": "SrO", "space_group": "Fm-3m", "share_of_atoms": 0.111, "formation_energy_eV_per_atom": -2.976, "structure_is_from": "the Materials Project"}], "energy_above_that_mixture_meV_per_atom": 55}, "notes_on_the_results": {"notes": ["Through its 12 O, Sr1 shares faces with 6 Sr and 8 Lu, and corners with 12 Sr. Through its 4 O and 5 Br, Sr2 shares faces with 5 Sr and 4 Lu, edges with 4 Sr, and corners with 8 Sr and 1 Lu. Through its 5 O and 1 Br, Lu shares faces with 8 Sr, and corners with 1 Sr and 5 Lu (Lu–O–Lu 165 to 180°).", "The formation energy is relative to fcc Sr (ferromagnetic in r²SCAN, unlike the real metal; the moments lower that metal by about 8 meV per Sr atom), hcp Lu (ferromagnetic in r²SCAN, unlike the real metal; the moments lower that metal by about 25 meV per Lu atom), O₂ molecules and solid Br₂.", "No moments survive from a start with parallel spins.", "The band gap is direct, at Γ."]}, "run_times": {"relaxation_and_ground_state": ["r²SCAN single point, 2 runs (12 atoms): 13 s (49 k-points, spin-polarised) and 18 s (243 k-points) on 4 vCPUs (Intel Xeon).", "r²SCAN relaxation (12 atoms, 49 k-points, 5 steps): 13 s on 4 vCPUs (Intel Xeon).", "r²SCAN single point with band energies, 2 runs (12 atoms, 49 k-points): 12 s (bands at 3 k-points) and 20 s (bands at 44 k-points) on 4 vCPUs (Intel Xeon).", "Together these used 5.1 vCPU-minutes."]}}